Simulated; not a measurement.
{"material": "amorphous Ga₂Ti₂O₇ on monolayer WS₂", "family": "amorphous insulators on monolayer channels", "design": {"channel": "WS2", "host": "Ga", "guest": "Ti", "share": 0.5, "nitrogen": 0}, "what": "one periodic stack of amorphous Ga₂Ti₂O₇ and monolayer WS₂, with two interfaces", "formula": "Ga22Ti22W12H8O81S24", "method": "A stack is periodic, with one perfect trigonal prismatic sheet of 12 formula units between the two faces of a film of the insulator. The film was melted and quenched alone by the learned potential PET-MAD, with every mass set to 25 u, and four hydrogens on each face, which extra anions balance (two H₂O in an oxide). Restraints kept it within 21 Å, the anions apart, and each hydrogen on an anion near its face. That potential, with D3's dispersion, laid the sheet on the film and set the stack's height. Then r²SCAN+rVV10 relaxed its atoms for up to about eight steps at Γ, and r²SCAN at one other k-point lined up the sheet and the film's middle by the potentials at their atoms. The insulator's edges are medians over 6 cells of the glass alone, which PET-MAD quenched and r²SCAN relaxed. They are from PBE0 with 1/ε∞ of exact exchange, in one snapshot of PET-MAD's zero-point and 300 K vibrations. The sheet is cut from the 2H crystal, as r²SCAN+rVV10 relaxes that. Its edges are the free sheet's in HSE06, each moved as spin–orbit coupling moves r²SCAN's. The code is our DFT code, but for the crystal, the spin–orbit shifts and the glass's ε∞, which are VASP's.", "check_against_measurements": {"summary": "This method failed its check, against 20 barriers for holes by photoemission on MoS₂ and WS₂ of one or more layers. A change of insulator was 1.31 eV off (root mean square), where 0.5 was allowed and predicting no change gives 1.28. The values were 1.0 eV off, and the worst, one each of TiO₂ and ZnO, 2.5 eV. Three changes of channel on silica were 0.95 eV off, against 0.57. Six conduction edges by internal photoemission were from 0.4 eV too low to 1.4 eV too high. These figures are from before hydrogen was tethered to the anions in the melt. The channel's gap, which the barrier for electrons subtracts, is unchecked, as are the density, the permittivity and the bonds.", "properties": {}}, "caveats": ["The barriers rest on the dipoles of the film's faces, which the potential and the assumed amount of hydrogen set, and the standard errors leave that out. The potential feels no long-range field, and nothing keeps a film unpolarised. So a stack's barriers are for the film's middle, between faces whose own can differ by 2 eV. An insulator that is grown on a sheet may meet it quite differently, and its screening of the sheet's gap isn't included.", "A stack has a gap if r²SCAN gives it over 0.3 eV at its one k-point. The others are averaged in, and the mean is unsound if they are the majority.", "By our own rule, a cell is partly crystallised if its cations' strongest Bragg peak is over half a perfect crystal's. Glassy ones have 0.15 to 0.4 of it, and some lie between.", "The hybrid's gaps of these glasses can miss those of real films by about 2 eV either way. Silica's is 9.9 eV against a measured 8.9 (Afanas'ev and Stesmans, 2000).", "The quick quench leaves defects in some films, such as molecules of water, or silicon with under four anions."], "this_stack": {"electron_barrier_ev": 0.673, "hole_barrier_ev": 2.599, "r2scan_gap_at_one_k_point_ev": 1.747}, "mean_of_all_stacks": {"electron_barrier_ev": 0.601, "hole_barrier_ev": 2.67, "percent_with_a_gap": 100.0}, "partly_crystallised": false, "strongest_bragg_peak_of_the_cations": 0.285, "closest_pair_across_without_hydrogen": {"atoms": "S–O", "angstrom": 2.9}, "hydrogens_on_no_anion": 0, "oxygens_with_two_or_more_hydrogens": 1, "quench_ps": 15.3, "structure_from_learned_potential": {"lattice_angstrom": [[10.97, 0.0, 0.0], [-5.485, 9.5, 0.0], [0.0, 0.0, 24.619]], "sites_fractional": [["W", 0.1655, 0.6928, 0.0618], ["S", 0.8308, 0.3592, 0.9995], ["S", 0.8325, 0.3609, 0.1263], ["W", 0.3317, 0.0258, 0.0625], ["S", 0.9977, 0.6925, 0.9988], ["S", 0.9996, 0.6942, 0.1253], ["W", 0.1644, 0.1928, 0.062], ["S", 0.8308, 0.8599, 0.9986], ["S", 0.831, 0.8602, 0.1248], ["W", 0.3315, 0.5264, 0.0623], ["S", 0.9979, 0.1929, 0.9987], ["S", 0.9982, 0.1928, 0.1257], ["W", 0.4988, 0.8595, 0.062], ["S", 0.1652, 0.526, 0.9986], ["S", 0.1654, 0.5272, 0.1254], ["W", 0.4986, 0.3591, 0.0627], ["S", 0.1654, 0.026, 0.9988], ["S", 0.1639, 0.0263, 0.1251], ["W", 0.6646, 0.6926, 0.062], ["S", 0.3328, 0.3598, 0.9991], ["S", 0.3309, 0.3599, 0.1252], ["W", 0.8315, 0.0272, 0.0622], ["S", 0.4981, 0.6923, 0.9988], ["S", 0.4988, 0.6932, 0.1254], ["W", 0.6648, 0.1934, 0.0634], ["S", 0.3325, 0.86, 0.9985], ["S", 0.3325, 0.8585, 0.1251], ["W", 0.8316, 0.5263, 0.0626], ["S", 0.4986, 0.1926, 0.9995], ["S", 0.4967, 0.1921, 0.1265], ["W", 0.998, 0.8598, 0.0619], ["S", 0.6648, 0.5254, 0.9991], ["S", 0.6653, 0.5273, 0.1259], ["W", 0.9983, 0.3595, 0.0623], ["S", 0.6651, 0.0287, 0.9999], ["S", 0.6646, 0.0252, 0.1262], ["O", 0.9107, 0.8139, 0.5912], ["O", 0.4874, 0.6384, 0.818], ["Ga", 0.2706, 0.8643, 0.5867], ["O", 0.2231, 0.2396, 0.7381], ["O", 0.0915, 0.0215, 0.6601], ["O", 0.5226, 0.7801, 0.5081], ["O", 0.6753, 0.2768, 0.6187], ["O", 0.9737, 0.4134, 0.6129], ["O", 0.003, 0.6341, 0.3958], ["O", 0.9921, 0.8531, 0.7641], ["Ti", 0.871, 0.8436, 0.5124], ["Ti", 0.8279, 0.8809, 0.7578], ["Ga", 0.3716, 0.959, 0.2783], ["O", 0.494, 0.1477, 0.2971], ["Ti", 0.2566, 0.147, 0.6232], ["O", 0.9831, 0.0767, 0.7476], ["Ti", 0.5988, 0.8772, 0.3199], ["Ga", 0.8233, 0.7936, 0.296], ["Ti", 0.4258, 0.6998, 0.6584], ["Ti", 0.3748, 0.8981, 0.743], ["O", 0.5789, 0.1519, 0.42], ["Ga", 0.517, 0.1538, 0.6567], ["Ga", 0.0705, 0.8643, 0.2499], ["O", 0.2599, 0.0281, 0.4317], ["O", 0.5437, 0.7623, 0.3802], ["O", 0.8895, 0.7742, 0.2301], ["O", 0.4131, 0.831, 0.6012], ["O", 0.2693, 0.9792, 0.7472], ["Ga", 0.8163, 0.2238, 0.6228], ["O", 0.4244, 0.4782, 0.5479], ["Ti", 0.9884, 0.4256, 0.531], ["Ga", 0.1467, 0.5526, 0.766], ["Ga", 0.9591, 0.1453, 0.5435], ["Ga", 0.8958, 0.646, 0.613], ["O", 0.8663, 0.5248, 0.5497], ["O", 0.1685, 0.5894, 0.3293], ["O", 0.8376, 0.3658, 0.3499], ["O", 0.7941, 0.9516, 0.5573], ["Ti", 0.7294, 0.1838, 0.4713], ["Ti", 0.1011, 0.568, 0.6526], ["O", 0.1053, 0.3393, 0.5338], ["Ti", 0.6433, 0.2088, 0.3506], ["O", 0.1068, 0.7118, 0.6093], ["O", 0.7406, 0.6424, 0.3443], ["Ti", 0.2055, 0.2971, 0.3741], ["Ga", 0.4656, 0.4106, 0.4811], ["O", 0.0973, 0.4175, 0.7115], ["Ga", 0.8899, 0.9485, 0.6284], ["O", 0.5417, 0.0789, 0.7196], ["Ga", 0.1696, 0.0024, 0.3636], ["Ga", 0.5955, 0.6138, 0.5781], ["O", 0.7745, 0.9099, 0.6868], ["O", 0.9641, 0.1494, 0.6219], ["O", 0.6863, 0.5375, 0.6144], ["O", 0.2507, 0.5662, 0.617], ["O", 0.605, 0.713, 0.282], ["O", 0.7644, 0.5256, 0.4398], ["O", 0.4252, 0.5515, 0.6916], ["O", 0.39, 0.4297, 0.3375], ["O", 0.8708, 0.3778, 0.4695], ["Ga", 0.6048, 0.7373, 0.4545], ["Ga", 0.1362, 0.0327, 0.7374], ["O", 0.2558, 0.8965, 0.3388], ["O", 0.4212, 0.8619, 0.8084], ["Ga", 0.6249, 0.5942, 0.7921], ["O", 0.348, 0.5694, 0.238], ["Ti", 0.686, 0.0241, 0.7049], ["O", 0.2432, 0.9335, 0.2262], ["Ti", 0.9113, 0.6582, 0.753], ["O", 0.7338, 0.7949, 0.8218], ["O", 0.2855, 0.9316, 0.5199], ["Ga", 0.2007, 0.1177, 0.4802], ["Ga", 0.5477, 0.5962, 0.3562], ["Ti", 0.3944, 0.9757, 0.4624], ["O", 0.4582, 0.855, 0.2743], ["O", 0.3392, 0.0261, 0.6288], ["O", 0.4365, 0.2704, 0.6615], ["O", 0.8164, 0.117, 0.4325], ["O", 0.2996, 0.2906, 0.4455], ["O", 0.7118, 0.98, 0.7773], ["O", 0.6088, 0.3719, 0.3488], ["O", 0.8313, 0.2134, 0.5427], ["O", 0.75, 0.685, 0.7332], ["O", 0.5285, 0.5547, 0.4315], ["O", 0.4795, 0.3696, 0.2372], ["Ti", 0.583, 0.9043, 0.5622], ["Ti", 0.9498, 0.6108, 0.4722], ["O", 0.0161, 0.5965, 0.7869], ["O", 0.5562, 0.3256, 0.5108], ["O", 0.5708, 0.0364, 0.5106], ["O", 0.5046, 0.4156, 0.7673], ["Ti", 0.5804, 0.8427, 0.825], ["O", 0.7737, 0.5627, 0.8147], ["O", 0.6997, 0.6798, 0.516], ["Ga", 0.2542, 0.4169, 0.5814], ["O", 0.9331, 0.5995, 0.6833], ["O", 0.6649, 0.0636, 0.3317], ["O", 0.2532, 0.1653, 0.5533], ["O", 0.2233, 0.5094, 0.8223], ["O", 0.3344, 0.8146, 0.4284], ["O", 0.8005, 0.9357, 0.3268], ["Ti", 0.4457, 0.2988, 0.3046], ["O", 0.9924, 0.7855, 0.4893], ["O", 0.0984, 0.5917, 0.4996], ["O", 0.133, 0.3949, 0.4099], ["Ti", 0.7993, 0.5222, 0.3726], ["O", 0.8512, 0.1989, 0.6992], ["O", 0.7966, 0.8573, 0.4415], ["O", 0.6595, 0.0365, 0.6281], ["O", 0.2403, 0.6965, 0.7109], ["Ga", 0.2, 0.7313, 0.3758], ["O", 0.0185, 0.8793, 0.3204], ["Ti", 0.3946, 0.3764, 0.7107], ["O", 0.0899, 0.3061, 0.3172], ["O", 0.0698, 0.0994, 0.3933], ["O", 0.6108, 0.8961, 0.8949], ["Ti", 0.041, 0.4169, 0.3528], ["O", 0.5041, 0.8381, 0.7084], ["O", 0.2265, 0.3064, 0.6422], ["O", 0.5781, 0.7467, 0.6138], ["O", 0.2675, 0.1716, 0.3253], ["Ga", 0.6733, 0.3978, 0.567], ["Ga", 0.8766, 0.0101, 0.3951], ["Ti", 0.0535, 0.2322, 0.6969], ["O", 0.0158, 0.0459, 0.5009], ["H", 0.3449, 0.6535, 0.2482], ["H", 0.4165, 0.3763, 0.2114], ["H", 0.2918, 0.5021, 0.2657], ["H", 0.5305, 0.6585, 0.2551], ["H", 0.6886, 0.8919, 0.9113], ["H", 0.2064, 0.5458, 0.8553], ["H", 0.3819, 0.5756, 0.8176], ["H", 0.7684, 0.4822, 0.8323]]}, "structure_after_r2scan": {"lattice_angstrom": [[10.97, 0.0, 0.0], [-5.485, 9.5, 0.0], [0.0, 0.0, 24.619]], "sites_fractional": [["W", 0.1821, 0.7322, 0.0601], ["S", 0.8475, 0.3988, 0.9974], ["S", 0.8485, 0.399, 0.1249], ["W", 0.348, 0.0646, 0.0606], ["S", 0.0142, 0.7316, 0.9969], ["S", 0.0166, 0.7328, 0.1241], ["W", 0.1806, 0.2311, 0.0605], ["S", 0.8471, 0.8983, 0.9969], ["S", 0.8477, 0.8992, 0.1241], ["W", 0.3476, 0.565, 0.0609], ["S", 0.0146, 0.2321, 0.9969], ["S", 0.0146, 0.2319, 0.1245], ["W", 0.5154, 0.8984, 0.0602], ["S", 0.1814, 0.5646, 0.9967], ["S", 0.181, 0.5659, 0.1243], ["W", 0.5148, 0.3982, 0.061], ["S", 0.1812, 0.0649, 0.9968], ["S", 0.181, 0.0649, 0.1243], ["W", 0.681, 0.7313, 0.0609], ["S", 0.3481, 0.3983, 0.9972], ["S", 0.3471, 0.3979, 0.124], ["W", 0.8479, 0.0657, 0.0607], ["S", 0.5138, 0.73, 0.9972], ["S", 0.5146, 0.732, 0.1246], ["W", 0.6812, 0.2323, 0.0613], ["S", 0.349, 0.8988, 0.9963], ["S", 0.3498, 0.8982, 0.1236], ["W", 0.848, 0.5655, 0.0611], ["S", 0.515, 0.2319, 0.9972], ["S", 0.5137, 0.2307, 0.1248], ["W", 0.0144, 0.8986, 0.0606], ["S", 0.6813, 0.5648, 0.9972], ["S", 0.6812, 0.5652, 0.125], ["W", 0.0146, 0.3986, 0.0608], ["S", 0.6818, 0.0675, 0.9975], ["S", 0.681, 0.0647, 0.1247], ["O", 0.9067, 0.8022, 0.5911], ["O", 0.4846, 0.6296, 0.8214], ["Ga", 0.2657, 0.8532, 0.5878], ["O", 0.2201, 0.2255, 0.7375], ["O", 0.0874, 0.0095, 0.6599], ["O", 0.5175, 0.769, 0.5083], ["O", 0.6704, 0.2648, 0.6192], ["O", 0.9687, 0.4011, 0.6138], ["O", 0.9987, 0.6243, 0.396], ["O", 0.9864, 0.8415, 0.7626], ["Ti", 0.8661, 0.8321, 0.5123], ["Ti", 0.8227, 0.8686, 0.7577], ["Ga", 0.3646, 0.9479, 0.2779], ["O", 0.4888, 0.1361, 0.2972], ["Ti", 0.2523, 0.1369, 0.6239], ["O", 0.9795, 0.0661, 0.7467], ["Ti", 0.5914, 0.8657, 0.3205], ["Ga", 0.8161, 0.7828, 0.296], ["Ti", 0.4204, 0.6883, 0.6585], ["Ti", 0.3717, 0.8862, 0.7435], ["O", 0.5742, 0.143, 0.4206], ["Ga", 0.5123, 0.1448, 0.6577], ["Ga", 0.0622, 0.8545, 0.2484], ["O", 0.2533, 0.0151, 0.4321], ["O", 0.5378, 0.751, 0.3811], ["O", 0.8816, 0.7683, 0.2294], ["O", 0.4089, 0.8206, 0.6019], ["O", 0.2643, 0.9658, 0.7475], ["Ga", 0.8116, 0.2119, 0.6229], ["O", 0.4205, 0.4663, 0.5484], ["Ti", 0.983, 0.4148, 0.5313], ["Ga", 0.1427, 0.5432, 0.7671], ["Ga", 0.9542, 0.1343, 0.5436], ["Ga", 0.8928, 0.6352, 0.6135], ["O", 0.8621, 0.5128, 0.5501], ["O", 0.1646, 0.5767, 0.3302], ["O", 0.833, 0.3544, 0.3508], ["O", 0.7895, 0.939, 0.5575], ["Ti", 0.7235, 0.1726, 0.4716], ["Ti", 0.0966, 0.5546, 0.6536], ["O", 0.1003, 0.3285, 0.5345], ["Ti", 0.6381, 0.1984, 0.3507], ["O", 0.1023, 0.6999, 0.6104], ["O", 0.7369, 0.6335, 0.3457], ["Ti", 0.2003, 0.2838, 0.3741], ["Ga", 0.4607, 0.3983, 0.4814], ["O", 0.0924, 0.4077, 0.7121], ["Ga", 0.8863, 0.9368, 0.6285], ["O", 0.5386, 0.0681, 0.7196], ["Ga", 0.1629, 0.9887, 0.3636], ["Ga", 0.5917, 0.6026, 0.5783], ["O", 0.77, 0.8966, 0.6868], ["O", 0.9593, 0.1373, 0.6221], ["O", 0.6834, 0.5274, 0.6147], ["O", 0.2457, 0.5548, 0.617], ["O", 0.5971, 0.6983, 0.2835], ["O", 0.7601, 0.5136, 0.44], ["O", 0.4189, 0.5409, 0.6926], ["O", 0.3845, 0.4169, 0.3385], ["O", 0.8663, 0.3664, 0.4698], ["Ga", 0.5985, 0.7251, 0.4547], ["Ga", 0.1327, 0.021, 0.7378], ["O", 0.2505, 0.8846, 0.339], ["O", 0.4188, 0.8496, 0.8083], ["Ga", 0.6203, 0.5835, 0.7952], ["O", 0.3428, 0.5594, 0.2372], ["Ti", 0.6812, 0.0117, 0.7049], ["O", 0.2356, 0.924, 0.2263], ["Ti", 0.9061, 0.6454, 0.7532], ["O", 0.7301, 0.785, 0.8227], ["O", 0.282, 0.9205, 0.5208], ["Ga", 0.1957, 0.1058, 0.4807], ["Ga", 0.5424, 0.5848, 0.3563], ["Ti", 0.3896, 0.9656, 0.463], ["O", 0.4515, 0.8439, 0.2749], ["O", 0.3349, 0.016, 0.6297], ["O", 0.4329, 0.2617, 0.662], ["O", 0.8112, 0.1063, 0.4328], ["O", 0.2946, 0.2785, 0.446], ["O", 0.7085, 0.9688, 0.7771], ["O", 0.6049, 0.3617, 0.3481], ["O", 0.827, 0.2025, 0.5431], ["O", 0.7434, 0.6727, 0.7349], ["O", 0.5243, 0.5426, 0.4318], ["O", 0.4701, 0.361, 0.2378], ["Ti", 0.5788, 0.8929, 0.5625], ["Ti", 0.9455, 0.5993, 0.4722], ["O", 0.0157, 0.5919, 0.7882], ["O", 0.5525, 0.3141, 0.5112], ["O", 0.5665, 0.0251, 0.511], ["O", 0.4991, 0.4062, 0.769], ["Ti", 0.581, 0.8367, 0.8267], ["O", 0.769, 0.5495, 0.8142], ["O", 0.6947, 0.6683, 0.516], ["Ga", 0.2501, 0.4057, 0.5814], ["O", 0.9276, 0.5869, 0.6838], ["O", 0.658, 0.0507, 0.3342], ["O", 0.2486, 0.1549, 0.5537], ["O", 0.2176, 0.4954, 0.8224], ["O", 0.331, 0.8053, 0.4286], ["O", 0.7937, 0.9247, 0.3272], ["Ti", 0.44, 0.2868, 0.3046], ["O", 0.9876, 0.7736, 0.4893], ["O", 0.0946, 0.58, 0.4994], ["O", 0.1259, 0.3805, 0.4102], ["Ti", 0.7953, 0.5119, 0.3725], ["O", 0.8468, 0.1872, 0.699], ["O", 0.7913, 0.8461, 0.4419], ["O", 0.6572, 0.0243, 0.628], ["O", 0.2366, 0.6844, 0.7113], ["Ga", 0.1959, 0.7198, 0.3759], ["O", 0.0124, 0.8672, 0.3198], ["Ti", 0.3914, 0.367, 0.712], ["O", 0.0869, 0.2942, 0.317], ["O", 0.0638, 0.0868, 0.3932], ["O", 0.6239, 0.9086, 0.8939], ["Ti", 0.0364, 0.4032, 0.3529], ["O", 0.4999, 0.8281, 0.7081], ["O", 0.221, 0.2958, 0.6426], ["O", 0.5726, 0.7342, 0.6139], ["O", 0.2624, 0.1593, 0.3263], ["Ga", 0.6687, 0.3864, 0.5678], ["Ga", 0.8705, 0.9986, 0.3954], ["Ti", 0.0482, 0.2208, 0.6967], ["O", 0.0109, 0.0344, 0.5013], ["H", 0.3405, 0.6458, 0.2437], ["H", 0.4155, 0.3903, 0.2162], ["H", 0.2837, 0.4971, 0.2658], ["H", 0.5232, 0.6465, 0.256], ["H", 0.7089, 0.9188, 0.91], ["H", 0.1926, 0.5187, 0.8569], ["H", 0.3793, 0.5675, 0.8208], ["H", 0.7788, 0.4911, 0.8409]]}, "definitions": "The barrier for holes is the channel's valence edge less the insulator's, and that for electrons is the insulator's conduction edge less the channel's. By our own rule, the glass's valence edge passes over one filled level for every 20 anions, which in oxides usually puts it 0.2 to 0.7 eV under the highest, and with nitrogen can put it further. Its conduction edge passes over up to as many empty levels that are spread over fewer than ten atoms.", "run_times": ["r²SCAN and HSE06 on the channel in our DFT code, 2 runs (3 to 12 atoms): 22 to 28 s each on 16 vCPUs (AMD EPYC, Intel Xeon).", "melt, quench and vibrations of the glass with PET-MAD, 6 runs (110 atoms): 2,395 to 4,242 s each on 4 vCPUs (AMD EPYC).", "r²SCAN relaxation of the glass in our DFT code, 6 runs (110 atoms): 220 to 949 s each on 16 vCPUs (AMD EPYC, Intel Xeon).", "levels of the glass in our DFT code, once with HSE06 and twice with dielectric-dependent PBE0, 6 runs (110 atoms): 337 to 811 s each on 16 vCPUs (AMD EPYC, Intel Xeon).", "melt and quench of the film with PET-MAD, 16 runs (133 atoms): 2,153 to 2,574 s each on 4 vCPUs (AMD EPYC).", "relaxation of the sheet on the film with PET-MAD and D3, 16 runs (169 atoms): 456 to 1,053 s each on 4 vCPUs (AMD EPYC).", "r²SCAN+rVV10 relaxation of the stack in our DFT code, 16 runs (169 atoms): 63 to 134 s each on 16 vCPUs (AMD EPYC, Intel Xeon)."]}